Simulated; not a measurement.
{"conductor": "Mo (bcc)", "boundary": "Σ3 (111)[1-10] symmetric tilt boundary", "disorientation_deg": 60.0, "guest": "Cu", "series": ["The resistance that guests add to the Σ3 (111)[1-10] symmetric tilt boundary of Mo (bcc)", "The resistance that Cu adds to conductors' grain boundaries"], "method": "Landauer transmission at zero bias between two semi-infinite perfect crystals, from plane-wave PAW DFT in our DFT code, in r²SCAN, PBEsol and LAK (the meta-GGA of Lebeda, Aschebrock and Kümmel), all on one structure. The junction's potential comes from a slab of 53 atoms, with about 15 Å or more of each crystal, k-points that span 38 Å or more, a Gaussian smearing of 0.1 eV and no search for lower electronic states. Each crystal's potential comes from a bulk run of its own. The plane waves fade out smoothly around 450 eV in r²SCAN, 360 eV in PBEsol and 570 eV in LAK. The conductance per area, G, is averaged over the electrons' energies at 300 K, with the atoms at rest, and is summed over 1,325 inequivalent k-points in r²SCAN, which the program refined. With G₁ and G₂ the perfect crystals' ballistic conductances, the specific resistance is 1/G − (1/G₁ + 1/G₂)/2, a formula that takes the arriving electrons' directions to be randomised. 1 fΩ m² is 10⁻¹⁵ Ω m². Those sizes and methods are of the cell with 5.82 guests per nm². The clean boundary has the same cutoffs, in its own repeat.", "structure_found_by": "The clean boundary is flat, ordered and at 0 K. 2,861 trials on interatomic potentials, ranked by the learned potential PET-MAD, proposed its forms. r²SCAN relaxed the best in a periodic bicrystal, whose boundaries are about 14 Å apart, and this is the lowest that ended soundly, or the simplest that ties with it. It was then set between two perfect crystals at r²SCAN's lattice, which were held at the offset of that bicrystal's grains, and r²SCAN relaxed the 19 Å between them again, in a slab with about 7 Å or more of each. At 1.45 guests per nm², a learned potential proposed the guest's sites, r²SCAN relaxed 6 of them, and the lowest sound one was taken. Each denser cell starts from that site in a smaller repeat, with no new search, so it needn't be the lowest form at its coverage, and whether it would form wasn't calculated. Every cell was relaxed as a bicrystal with guests at one of its two boundaries, whose grains could part and slide, and then between perfect crystals as the clean one was. The guests are an ordered array, and not a random one. The dilute guest had no moment over 0.1 μB, so no cell has spin.", "tests": "On 15 ordered grain boundaries in 11 conductors, 25 Å of each crystal in the slab changed the resistance by at most 0.5%. Relaxing a region about 10 Å thicker around each of those boundaries changed its resistance by at most 2%. As a second code, SIESTA with TBtrans repeated 200 of our smaller ordered boundaries in PBEsol, on the same structures and by the same formula. Of those, 95 had a guest, and 183 were drawn at random. It gave no result on 2 more. Our DFT code's whole resistance differed from SIESTA's by a median 1.3%, and by at most 20%. In seven null tests, in which the guest was the host's own atom in a shaken supercell, the resistance came within 1.5% of the clean boundary's, and our margin for a real change is twice that. Without the refined run, what the guests add in the main method moved by a median 0.2% of the clean boundary's resistance, and by at most 3%, in 51 cells of 19 cases. A null test at copper's coherent twin was then 3.6% off, so without that run the margin is 7% at a boundary that reflects under a tenth.", "lab_check": "We found no usable measurement of what a known amount of an impurity adds to a boundary's resistance. On elemental metals' clean boundaries this method missed its lab check, as in earlier studies, since real polycrystals resisted up to several times as much.", "the_dilute_site": {"about": "In r²SCAN, PBEsol and RPBE, on r²SCAN's structures, scaled to each method's lattice, at a fixed length and at 0 K. A negative energy favours the boundary over the guest's lowest site in the bulk. In 20 tests, twice the area moved such an energy by about 0.04 eV on average (3 to 6% of the mean size), and by 0.2 eV at most. The lab check above isn't of these energies.", "sort": "in place of Mo", "distance_from_the_boundary's_plane_A": 1.38, "segregation_energy_eV": {"r²SCAN": -1.09, "PBEsol": -0.98, "RPBE": -0.88}}, "by_coverage": [{"guests_per_nm2": 1.45, "guests'_spacing_along_their_rows_and_between_those_A": [8.9, 7.7], "doubts": ["Some of these results are doubtful; see the notes after them."], "results": {"r²SCAN": {"specific_resistance_fOhm_m2": 0.787, "conductance_per_fOhm_m2": 0.6197, "perfect_crystal's_ballistic_conductance_per_fOhm_m2": 1.21, "percent_of_channels_reflected": 48.8, "program's_estimate_of_the_k_sum's_error_in_the_conductance_percent": 0.7}, "PBEsol": {"specific_resistance_fOhm_m2": 0.766, "conductance_per_fOhm_m2": 0.6391, "perfect_crystal's_ballistic_conductance_per_fOhm_m2": 1.25, "percent_of_channels_reflected": 49.0, "program's_estimate_of_the_k_sum's_error_in_the_conductance_percent": 0.8}, "LAK": {"specific_resistance_fOhm_m2": 0.815, "conductance_per_fOhm_m2": 0.5968, "perfect_crystal's_ballistic_conductance_per_fOhm_m2": 1.16, "percent_of_channels_reflected": 48.6, "program's_estimate_of_the_k_sum's_error_in_the_conductance_percent": 0.9}}, "clean_boundary's_specific_resistance_fOhm_m2": {"r²SCAN": 0.787, "PBEsol": 0.773, "LAK": 0.807}, "added_resistance_fOhm_m2": {"r²SCAN": 0.001, "PBEsol": -0.006, "LAK": 0.008}, "added_as_percent_of_the_clean": {"r²SCAN": 0, "PBEsol": -1, "LAK": 1}, "agreement": "The change is within our margin of 3% in every method.", "in_r²SCAN": {"guest's_neighbours_within_1.25_times_its_shortest_bonds_A": {"Mo": [2.43, 2.45, 2.6, 2.61, 2.62, 2.77, 2.87, 2.88, 2.9, 2.91, 3.05]}, "widening_over_the_clean_boundary_A": -0.1, "grains'_slide_from_the_start_A": 0.11, "largest_change_in_a_distance_under_3.5_A_from_the_start_A": 0.06, "guest's_Bader_charge_e": -0.67}, "notes_on_the_results": {"doubts": ["In r²SCAN and PBEsol and LAK this cell or the clean one lacks the second, refined self-consistent run, so their difference is less sure."]}}, {"guests_per_nm2": 2.91, "guests'_spacing_along_their_rows_and_between_those_A": [4.5, 7.7], "doubts": ["Some of these results are doubtful; see the notes after them."], "results": {"r²SCAN": {"specific_resistance_fOhm_m2": 0.813, "conductance_per_fOhm_m2": 0.6098, "perfect_crystal's_ballistic_conductance_per_fOhm_m2": 1.21, "percent_of_channels_reflected": 49.6, "program's_estimate_of_the_k_sum's_error_in_the_conductance_percent": 0.8}, "PBEsol": {"specific_resistance_fOhm_m2": 0.786, "conductance_per_fOhm_m2": 0.6309, "perfect_crystal's_ballistic_conductance_per_fOhm_m2": 1.25, "percent_of_channels_reflected": 49.6, "program's_estimate_of_the_k_sum's_error_in_the_conductance_percent": 0.8}, "LAK": {"specific_resistance_fOhm_m2": 0.849, "conductance_per_fOhm_m2": 0.5853, "perfect_crystal's_ballistic_conductance_per_fOhm_m2": 1.16, "percent_of_channels_reflected": 49.7, "program's_estimate_of_the_k_sum's_error_in_the_conductance_percent": 0.8}}, "clean_boundary's_specific_resistance_fOhm_m2": {"r²SCAN": 0.787, "PBEsol": 0.773, "LAK": 0.807}, "added_resistance_fOhm_m2": {"r²SCAN": 0.027, "PBEsol": 0.013, "LAK": 0.042}, "added_as_percent_of_the_clean": {"r²SCAN": 3, "PBEsol": 2, "LAK": 5}, "agreement": "The change is within our margin of 3% in some of the methods.", "in_r²SCAN": {"guest's_neighbours_within_1.25_times_its_shortest_bonds_A": {"Mo": [2.41, 2.43, 2.59, 2.62, 2.62, 2.75, 2.88, 2.88, 2.88, 2.96, 2.98]}, "widening_over_the_clean_boundary_A": -0.18, "grains'_slide_from_the_start_A": 0.16, "largest_change_in_a_distance_under_3.5_A_from_the_start_A": 0.3, "guest's_Bader_charge_e": -0.67}, "notes_on_the_results": {"doubts": ["In r²SCAN and PBEsol and LAK this cell or the clean one lacks the second, refined self-consistent run, so their difference is less sure."]}}, {"guests_per_nm2": 5.82, "guests'_spacing_along_their_rows_and_between_those_A": [4.5, 3.9], "doubts": ["Some of these results are doubtful; see the notes after them."], "results": {"r²SCAN": {"specific_resistance_fOhm_m2": 0.63, "conductance_per_fOhm_m2": 0.6874, "perfect_crystal's_ballistic_conductance_per_fOhm_m2": 1.21, "percent_of_channels_reflected": 43.3, "program's_estimate_of_the_k_sum's_error_in_the_conductance_percent": 0.7}, "PBEsol": {"specific_resistance_fOhm_m2": 0.618, "conductance_per_fOhm_m2": 0.7051, "perfect_crystal's_ballistic_conductance_per_fOhm_m2": 1.25, "percent_of_channels_reflected": 43.6, "program's_estimate_of_the_k_sum's_error_in_the_conductance_percent": 0.8}, "LAK": {"specific_resistance_fOhm_m2": 0.648, "conductance_per_fOhm_m2": 0.6627, "perfect_crystal's_ballistic_conductance_per_fOhm_m2": 1.16, "percent_of_channels_reflected": 43.0, "program's_estimate_of_the_k_sum's_error_in_the_conductance_percent": 0.9}}, "clean_boundary's_specific_resistance_fOhm_m2": {"r²SCAN": 0.787, "PBEsol": 0.773, "LAK": 0.807}, "added_resistance_fOhm_m2": {"r²SCAN": -0.156, "PBEsol": -0.154, "LAK": -0.159}, "added_as_percent_of_the_clean": {"r²SCAN": -20, "PBEsol": -20, "LAK": -20}, "agreement": "All 3 methods with a value have it lower the resistance, by 20%.", "in_r²SCAN": {"guest's_neighbours_within_1.25_times_its_shortest_bonds_A": {"Mo": [2.37, 2.38, 2.57, 2.57, 2.57, 2.88, 2.88, 2.88, 2.89, 2.89, 2.89]}, "widening_over_the_clean_boundary_A": -0.32, "grains'_slide_from_the_start_A": 0.29, "largest_change_in_a_distance_under_3.5_A_from_the_start_A": 0.52, "guest's_Bader_charge_e": -0.64}, "notes_on_the_results": {"doubts": ["In r²SCAN and PBEsol and LAK this cell or the clean one lacks the second, refined self-consistent run, so their difference is less sure."]}}], "the_boundary": {"about": "In r²SCAN, for the clean boundary in the periodic bicrystal. A bond joins atoms within 3.8 Å. An atom is disturbed if its neighbours lie, as a root mean square, over a tenth of the shortest bond from their places in either grain.", "lattice_constants_A": [3.151, 3.151, 3.151], "energy_J_m2": 2.026, "excess_volume_A3_per_A2": 0.26, "repeat's_area_A2": 17.2, "the_boundary's_plane_is": "no mirror or glide plane", "disturbed_atoms_per_nm2": 29.1, "net_bonds_missing_per_nm2": 23.3, "shortest_distances_A": {"bicrystal": {"Mo–Mo": 2.44}, "bulk": {"Mo–Mo": 2.73}}}, "structure_at_5.82_guests_per_nm2": {"guest's_place_among_the_atoms_between_counted_from_0": 8, "repeat_in_the_plane_A": [[4.4559, 0.0, 0.0], [2.2279, 3.8589, 0.0]], "lower_crystal": {"fills_the_heights_below_A": 4.221, "vectors_A": [[2.2279, -3.8589, 0.0], [4.4559, 0.0, 0.0], [2.2279, -1.2863, 0.9096]], "atoms_A": [["Mo", 5.494, 3.401, 7.405]]}, "atoms_between_A": [["Mo", 5.494, 3.401, 4.688], ["Mo", 3.267, 2.114, 5.593], ["Mo", 1.039, 0.828, 6.497], ["Mo", 5.495, 3.401, 7.398], ["Mo", 3.267, 2.114, 8.319], ["Mo", 1.039, 0.828, 9.252], ["Mo", 5.495, 3.401, 10.02], ["Mo", 3.267, 2.114, 11.094], ["Cu", 5.496, 3.4, 12.396], ["Mo", 1.04, 0.827, 12.355], ["Mo", 3.269, 2.113, 13.715], ["Mo", 5.497, 3.399, 14.768], ["Mo", 1.041, 0.826, 15.542], ["Mo", 3.269, 2.112, 16.472], ["Mo", 5.497, 3.398, 17.389], ["Mo", 1.042, 0.826, 18.294], ["Mo", 3.27, 2.112, 19.191], ["Mo", 5.498, 3.398, 20.113], ["Mo", 1.042, 0.825, 21.027], ["Mo", 3.27, 2.111, 21.937], ["Mo", 5.498, 3.397, 22.829]], "upper_crystal": {"fills_the_heights_above_A": 23.289, "vectors_A": [[-2.2279, 3.8589, 0.0], [-4.4559, 0.0, 0.0], [-2.2279, 1.2863, 0.9096]], "atoms_A": [["Mo", 5.498, 3.397, 20.106]]}}, "run_times": ["r²SCAN relaxation between two leads, in our DFT code, 2 runs (37 atoms): 53 to 63 s each on 16 vCPUs (AMD EPYC).", "r²SCAN relaxation of a bicrystal and its third vector, in our DFT code (120 atoms): 511 s on 32 vCPUs (Intel Xeon).", "r²SCAN relaxation of a bicrystal and its third vector, in our DFT code (120 atoms): 15 s on one H200.", "r²SCAN relaxation between two leads, in our DFT code, 2 runs (74 to 148 atoms): 84 to 789 s each on 32 vCPUs (AMD EPYC, Intel Xeon).", "r²SCAN transmission in our DFT code (212 atoms): 384 s on one H100.", "PBEsol transmission in our DFT code (212 atoms): 323 s on one H100.", "LAK transmission in our DFT code (212 atoms): 437 s on one H100.", "r²SCAN transmission in our DFT code, 2 runs (53 atoms): 721 to 982 s each on 16 vCPUs (AMD EPYC).", "PBEsol transmission in our DFT code, 2 runs (53 atoms): 1,558 to 2,111 s each on 16 vCPUs (Intel Xeon).", "LAK transmission in our DFT code, 2 runs (53 atoms): 979 to 1,828 s each on 16 vCPUs (AMD EPYC).", "r²SCAN relaxation of a bicrystal and its third vector, in our DFT code, 4 runs (30 to 60 atoms): 35 to 121 s each on 16 vCPUs (AMD EPYC).", "r²SCAN transmission in our DFT code (106 atoms): 1,201 s on 32 vCPUs (AMD EPYC).", "PBEsol transmission in our DFT code (106 atoms): 2,780 s on 32 vCPUs (Intel Xeon).", "LAK transmission in our DFT code (106 atoms): 4,425 s on 32 vCPUs (Intel Xeon)."]}